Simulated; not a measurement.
{"formula": "SrOs2O8", "space_group": "C2/m", "property": "band gap", "method": {"name": "HSE06, without phonons or spin–orbit coupling", "program": "dft", "known_error": "In our one test on a magnet of a 4d or 5d metal HSE06's gap was about 2 eV wider than the measured one, and in 44 magnetic insulators of 3d metals it missed by 0.7 eV on average."}, "notes": ["The least direct gap is taken within one spin.", "HSE06's band edges were sought on its k-mesh, at points where the ground state's bands lie at or near their edges, and where its own levels pointed to a narrower gap. So a place that symmetry doesn't fix is usually taken from those bands, and is only rough.", "HSE06 with spin–orbit coupling isn't set up here for magnets.", "Spin–orbit coupling, which is left out, may change this gap.", "An atomic sphere holds only a third to three quarters of a 4d or 5d ion's spin.", "Coordinates of k are in the reciprocal axes of the conventional cell.", "The remaining notes are on the crystal's structure and ground state.", "Without a U, r²SCAN+rVV10 can turn an insulating oxide or halide with moments into a metal.", "The magnetic orders were compared without spin–orbit coupling, which is strong on Os, and can change which is lowest.", "r²SCAN+rVV10 can give a metal moments that are too large, or that the real one lacks, and can choose the wrong order."], "caution": "Some of these results are doubtful; see the notes after them.", "structure": {"cell": {"a": 11.674, "b": 6.356, "c": 4.766, "beta": 93.56}, "sites": [["Sr", "2a", 0, 0, 0], ["Os", "4i", 0.3357, 0, 0.3756], ["O", "4i", 0.1918, 0, 0.2562], ["O", "4i", 0.3414, 0, 0.7388], ["O", "8j", 0.0941, 0.2728, 0.7246]], "relaxed_in": "r²SCAN+rVV10", "starting_structure": "a calculated one, made by putting other elements into a structure from the Materials Project or the Crystallography Open Database and relaxing it with the learned potential PET-OMat"}, "values": {"band_gap_eV": 1.17, "gap_type": "indirect", "valence_top_at": "zone-boundary point k = (1, 0, 0)", "conduction_bottom_at": "near k = (0.33, 0, −0.5)", "least_direct_gap_eV": 1.37, "least_direct_gap_at": "near k = (1, 0.22, 0)", "band_gap_with_spin_orbit_eV": null, "sizes_of_the_largest_moments_within_atomic_spheres_μB": {"Os": 0.33, "O": 0.11}}, "ground_state": {"method": "r²SCAN+rVV10", "program": "dft", "energy_above_hull_meV_per_atom": 89, "band_gap_eV": 0.0, "band_gap_with_spin_orbit_eV": 0.0, "magnetic_order": "ferromagnetic"}, "notes_on_the_results": {"notes": ["Both edges belong to the majority spin.", "HSE06's state is the lower of two that were found with the d or f orbitals filled differently, by 3 meV per atom.", "HSE06 can hold up moments and open a false gap in a compound of a 4d or 5d metal that is really a metal, as many ruthenates and molybdates are.", "The structure was relaxed as a metal's, since r²SCAN+rVV10 leaves it no gap.", "The remaining notes are on the crystal's structure and ground state.", "The crystal's relaxation began in space group P-3m1 with 11 atoms in the primitive cell, and didn't keep that symmetry."]}, "run_times": {"this_property": ["HSE06 single point with band energies, 3 runs (11 atoms, 90 k-points, spin-polarised): from 30 s (bands at 8 k-points) to 54 s (bands at 14 k-points) on 16 vCPUs (AMD EPYC), summing to 2.0 min.", "PBEsol+U single point, 4 runs (11 atoms, 18 k-points, spin-polarised): 7 to 13 s each on 4 vCPUs (Intel Xeon), summing to 36 s.", "PBEsol+U search for the lowest filling of the orbitals (11 atoms, 18 k-points, spin-polarised, light settings): 2.7 min on 4 vCPUs (Intel Xeon).", "Together these used 46 vCPU-minutes."]}}